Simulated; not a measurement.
{"material": "amorphous SiO₂/largely crystalline HfO₂ with an oxide layer of 75% Sn and 25% La", "family": "dipole layers between amorphous silica and largely crystalline hafnia", "design": {"dopant": "Sn", "codopant": "La", "share": 25}, "added_cations_1e14_per_cm2": {"La": 1.81, "Sn": 5.44}, "method": "Learned potentials made this structure. NEP89 quenched the two films, and PET-MAD relaxed them, and then, with every mass set to 25 u, melted the middle of the stack at 5000 K, held it at 3200 K for 4.5 ps, cooled it to 1400 K in 9 ps and then to 100 K, and relaxed it. r²SCAN at 500 eV (PAW, Γ point, dipole correction) then relaxed it for up to 12 steps, towards 0.12 eV/Å. Atoms tagged 0 stayed where the potentials put them, and those tagged 2 moved as one body. The undoped stacks' and crystalline oxides' values were calculated beforehand in the DFT code, with the same PAW files. A threshold shift is the vacuum step of a blank, which is the same stack with a layer of HfO₂, less this stack's.", "check_against_measurements": "This method missed its check: for six elements, differences between mean shifts were 0.32 V off, where 0.25 was allowed and predicting no change gives 0.44. That supports a large change's direction, and not its size. The other quantities are unchecked. No measured shift was compared for Sn.", "limits": "There is no silicon channel, gate metal or fixed charge, and the layer was put at the interface by hand. The potentials have no explicit long-range electrostatics. PET-MAD's energies favour large dipoles more than r²SCAN's do, so it probably exaggerates differences between layers. The slab's free faces can set its gap. The melt's height is fixed by an assumed volume for each oxide, which the added thickness mostly repeats.", "note": "This is one small glass. Its step scatters from glass to glass by 0.6 to 1.2 V, depending on the layer, so only the mean of many is a prediction. A state's shares are as the DFT code divides it among the atoms, and another division would give other shares.", "zero_of_the_shifts": "The blank only adds HfO₂ to HfO₂, which should shift nothing, yet its vacuum step lies 0.26 ± 0.05 V from that of the stack with no layer, for an unknown cause. So the zero of these shifts is unsure by about that much, and those from the blank were mostly more negative than the measured ones. This layer's mean shift is negative from the blank and positive from the stack with no layer, so the calculation doesn't show which way it moves a threshold.", "threshold_shift_of_all_cells_V": {"mean": -0.218, "standard_error": 0.074, "cells": 124, "mean_from_the_stack_with_no_layer": 0.048}, "r2SCAN": {"vacuum_step_hafnia_less_silica_eV": -0.694, "slab_gap_eV": 2.961, "highest_filled_state_shares": {"O": 0.94, "Si": 0.0, "Hf": 0.05, "Sn": 0.0, "La": 0.0}, "lowest_empty_state_shares": {"O": 0.59, "Si": 0.06, "Hf": 0.03, "Sn": 0.3, "La": 0.02}, "threshold_shift_V": -0.856, "largest_force_left_eV_per_angstrom": 0.101, "dopants": {"La": {"effective_coordination_number": 4.47, "oxygen_bond_angstrom": 2.364, "share_of_its_oxygens_on_Si": 0.5, "share_of_its_oxygens_on_Hf": 0.5}, "Sn": {"effective_coordination_number": 4.54, "oxygen_bond_angstrom": 1.995, "share_of_its_oxygens_on_Si": 0.58, "share_of_its_oxygens_on_Hf": 0.25}}, "Si_O_Si_bridges": 38, "oxygens_on_one_Si": 19, "O_O_bonds": 0}, "structure_from_the_learned_potentials": {"cell_angstrom": [10.5, 10.5, 30.0], "elements": "O O Si O O O O O O O Si O O O Si Si O O Si Si O O Si Si O O Si O Si Si O Si Si Si Si Si O Si Si O Si O Si O O O O O Si O O O O O O Si O O O O O O O Si O O Si O O O O O Hf O O Hf O O O O O Hf Hf Hf O Hf O O O O Hf O O O Hf O O Hf Hf O O O O O O O Hf O O O Hf Hf Hf O O O O O O O O Hf O O O Hf Hf Hf O Hf O Hf O O Hf O O O O Hf Hf Hf O O Sn O O O O O Sn O La Sn O O O Sn O O Sn O Sn O O La O", "tags": "01011101001011010000100101111100011100000000010100001111011111011111100021121221221111222221221111221121121221112112212122112112122221121122122111111111111111111111111", "positions_angstrom": [[8.918, 8.432, 8.636], [6.141, 0.714, 14.123], [9.775, 1.052, 7.402], [8.087, 10.14, 10.39], [10.057, 8.43, 13.332], [7.07, 9.362, 15.928], [4.837, 8.443, 8.234], [6.772, 9.156, 13.183], [6.283, 1.078, 8.85], [0.777, 1.049, 6.815], [7.129, 7.545, 12.69], [5.702, 6.305, 5.806], [0.745, 0.294, 11.183], [4.798, 6.508, 10.188], [7.134, 6.383, 6.678], [7.333, 10.174, 14.62], [3.78, 4.45, 5.551], [2.109, 9.531, 5.69], [1.842, 8.138, 6.531], [5.511, 2.351, 8.204], [0.723, 6.296, 12.183], [2.535, 3.349, 7.504], [4.111, 5.93, 6.201], [7.978, 3.874, 10.682], [6.579, 3.515, 7.981], [4.88, 0.558, 17.35], [0.49, 1.473, 10.136], [4.305, 4.567, 12.091], [0.51, 7.89, 12.11], [8.78, 8.67, 10.225], [4.159, 5.885, 7.825], [8.142, 3.76, 7.703], [2.794, 3.078, 9.073], [4.181, 4.264, 16.065], [3.078, 3.502, 11.853], [1.377, 3.376, 16.887], [8.94, 2.442, 7.103], [2.239, 0.499, 6.388], [9.228, 8.556, 7.045], [8.087, 7.658, 6.276], [5.133, 6.892, 8.668], [8.111, 5.044, 6.678], [3.501, 2.99, 6.24], [4.367, 2.756, 9.273], [4.866, 2.257, 6.73], [8.842, 4.565, 11.874], [2.849, 6.98, 5.882], [6.578, 4.694, 10.814], [3.508, 9.333, 8.563], [3.264, 0.193, 7.669], [6.653, 6.576, 8.22], [2.259, 8.384, 8.1], [7.843, 7.71, 11.24], [1.88, 3.886, 12.888], [10.457, 2.794, 10.86], [5.626, 10.392, 12.8], [0.204, 7.961, 6.588], [2.468, 4.06, 10.355], [7.648, 2.279, 10.802], [5.725, 6.726, 12.491], [10.273, 8.349, 10.742], [0.849, 9.902, 15.982], [8.663, 4.085, 9.214], [7.04, 0.875, 10.29], [3.47, 9.728, 10.123], [1.988, 8.519, 12.391], [5.357, 5.561, 11.371], [1.888, 1.783, 9.389], [3.409, 1.929, 11.922], [9.102, 10.183, 6.793], [2.8, 1.732, 5.457], [9.939, 0.973, 9.022], [10.37, 8.013, 24.116], [7.088, 9.985, 18.654], [2.552, 4.318, 16.228], [6.869, 2.765, 24.118], [1.511, 5.205, 20.946], [1.622, 4.058, 24.49], [3.37, 1.29, 22.729], [5.102, 10.002, 20.883], [10.368, 9.264, 22.532], [3.37, 2.763, 24.116], [5.299, 2.364, 17.96], [10.485, 9.177, 20.346], [8.762, 0.3, 14.327], [5.508, 9.13, 17.295], [8.62, 1.619, 24.543], [3.37, 6.54, 22.731], [6.871, 6.54, 22.73], [8.618, 9.308, 24.49], [8.62, 5.427, 23.018], [8.488, 10.484, 20.89], [10.37, 6.542, 22.727], [1.618, 1.617, 24.541], [1.709, 1.388, 19.084], [7.061, 4.961, 18.807], [8.048, 2.332, 17.532], [10.498, 3.994, 20.346], [3.37, 8.014, 24.118], [5.119, 1.617, 24.542], [1.525, 2.63, 20.701], [3.671, 2.439, 19.128], [10.369, 1.291, 22.73], [4.967, 4.423, 17.503], [6.691, 7.264, 19.673], [5.12, 6.867, 24.542], [5.17, 6.129, 18.798], [6.869, 9.263, 22.534], [10.369, 4.014, 22.536], [1.71, 0.524, 13.642], [6.931, 9.098, 20.47], [8.351, 1.132, 19.103], [6.871, 8.012, 24.117], [1.986, 7.242, 16.112], [8.855, 2.712, 20.313], [5.115, 4.058, 24.491], [8.616, 4.06, 24.492], [1.888, 1.81, 16.912], [6.87, 1.29, 22.731], [5.172, 4.85, 20.745], [8.622, 6.867, 24.543], [5.12, 0.177, 23.018], [8.849, 8.01, 20.545], [4.176, 9.049, 15.757], [3.369, 4.014, 22.532], [3.135, 4.104, 20.361], [7.104, 3.878, 20.47], [1.618, 0.178, 23.015], [3.32, 5.604, 19.124], [5.119, 5.428, 23.018], [5.119, 9.308, 24.491], [8.618, 0.179, 23.017], [6.869, 4.012, 22.534], [1.612, 8.027, 20.498], [3.22, 9.126, 20.308], [1.618, 9.308, 24.488], [8.674, 5.267, 20.898], [6.421, 2.17, 19.623], [3.37, 9.262, 22.533], [10.37, 2.764, 24.118], [8.595, 6.561, 19.097], [1.619, 5.428, 23.018], [1.618, 6.867, 24.543], [8.428, 6.277, 16.965], [6.871, 6.081, 15.642], [10.225, 8.084, 18.503], [4.588, 2.708, 15.843], [4.143, 9.869, 13.022], [10.494, 3.646, 16.113], [4.732, 5.444, 15.077], [0.093, 10.095, 14.206], [7.724, 6.938, 14.042], [3.329, 7.367, 14.428], [0.288, 4.424, 11.873], [10.312, 0.491, 19.018], [1.174, 3.434, 18.521], [9.74, 4.921, 18.659], [8.777, 4.144, 16.997], [1.765, 0.071, 20.826], [5.886, 0.475, 11.363], [1.252, 8.534, 17.343], [7.393, 4.21, 15.562], [2.603, 10.464, 11.777], [4.447, 8.213, 18.871], [5.752, 7.062, 16.967], [3.352, 0.733, 15.394], [2.332, 9.859, 18.462]]}, "structure_after_r2SCAN": {"cell_angstrom": [10.5, 10.5, 30.0], "elements": "O O Si O O O O O O O Si O O O Si Si O O Si Si O O Si Si O O Si O Si Si O Si Si Si Si Si O Si Si O Si O Si O O O O O Si O O O O O O Si O O O O O O O Si O O Si O O O O O Hf O O Hf O O O O O Hf Hf Hf O Hf O O O O Hf O O O Hf O O Hf Hf O O O O O O O Hf O O O Hf Hf Hf O O O O O O O O Hf O O O Hf Hf Hf O Hf O Hf O O Hf O O O O Hf Hf Hf O O Sn O O O O O Sn O La Sn O O O Sn O O Sn O Sn O O La O", "tags": "01011101001011010000100101111100011100000000010100001111011111011111100021121221221111222221221111221121121221112112212122112112122221121122122111111111111111111111111", "positions_angstrom": [[8.918, 8.432, 8.636], [6.336, 0.72, 14.043], [9.775, 1.052, 7.402], [8.116, 10.165, 10.38], [10.264, 8.379, 13.35], [7.382, 9.376, 15.798], [4.837, 8.443, 8.234], [6.905, 9.16, 13.093], [6.283, 1.078, 8.85], [0.777, 1.049, 6.815], [7.245, 7.547, 12.603], [5.702, 6.305, 5.806], [0.794, 0.371, 11.232], [4.805, 6.52, 10.19], [7.134, 6.383, 6.678], [7.565, 10.201, 14.488], [3.78, 4.45, 5.551], [2.109, 9.531, 5.69], [1.842, 8.138, 6.531], [5.511, 2.351, 8.204], [0.767, 6.31, 11.93], [2.535, 3.349, 7.504], [4.111, 5.93, 6.201], [7.99, 3.876, 10.687], [6.579, 3.515, 7.981], [5.254, 0.641, 17.224], [0.498, 1.49, 10.134], [4.304, 4.628, 12.094], [0.632, 7.908, 12.041], [8.845, 8.717, 10.211], [4.159, 5.885, 7.825], [8.142, 3.76, 7.703], [2.794, 3.078, 9.073], [4.555, 4.323, 15.932], [3.098, 3.542, 11.832], [1.731, 3.533, 16.772], [8.94, 2.442, 7.103], [2.239, 0.499, 6.388], [9.228, 8.556, 7.045], [8.087, 7.658, 6.276], [5.133, 6.892, 8.668], [8.111, 5.044, 6.678], [3.501, 2.99, 6.24], [4.367, 2.756, 9.273], [4.866, 2.257, 6.73], [8.852, 4.55, 11.892], [2.849, 6.98, 5.882], [6.589, 4.696, 10.804], [3.508, 9.333, 8.563], [3.264, 0.193, 7.669], [6.653, 6.576, 8.22], [2.259, 8.384, 8.1], [7.926, 7.697, 11.15], [1.886, 3.892, 12.87], [10.466, 2.852, 10.789], [5.739, 10.382, 12.77], [0.204, 7.961, 6.588], [2.485, 4.081, 10.335], [7.662, 2.285, 10.801], [5.819, 6.76, 12.45], [10.343, 8.471, 10.733], [1.071, 9.945, 15.962], [8.663, 4.085, 9.214], [7.061, 0.887, 10.276], [3.501, 9.754, 10.108], [2.116, 8.524, 12.298], [5.388, 5.581, 11.37], [1.895, 1.782, 9.378], [3.468, 1.982, 11.896], [9.102, 10.183, 6.793], [2.8, 1.732, 5.457], [9.939, 0.973, 9.022], [10.771, 8.143, 23.978], [7.471, 10.128, 18.519], [2.934, 4.427, 16.109], [7.27, 2.895, 23.981], [1.915, 5.338, 20.806], [2.024, 4.189, 24.353], [3.771, 1.42, 22.591], [5.502, 10.141, 20.74], [10.769, 9.395, 22.395], [3.771, 2.894, 23.979], [5.674, 2.445, 17.837], [10.835, 9.319, 20.237], [8.981, 0.322, 14.129], [5.861, 9.219, 17.212], [9.021, 1.75, 24.405], [3.771, 6.671, 22.593], [7.272, 6.67, 22.593], [9.019, 9.438, 24.353], [9.021, 5.558, 22.88], [8.884, 10.616, 20.747], [10.772, 6.673, 22.589], [2.02, 1.748, 24.403], [2.077, 1.525, 18.962], [7.467, 5.065, 18.663], [8.479, 2.449, 17.385], [10.889, 4.142, 20.213], [3.771, 8.144, 23.98], [5.52, 1.748, 24.404], [1.908, 2.759, 20.574], [4.052, 2.539, 18.988], [10.77, 1.421, 22.592], [5.379, 4.494, 17.35], [7.085, 7.431, 19.444], [5.521, 6.998, 24.405], [5.55, 6.215, 18.664], [7.27, 9.394, 22.396], [10.77, 4.145, 22.398], [1.885, 0.528, 13.633], [7.331, 9.229, 20.335], [8.751, 1.262, 18.954], [7.272, 8.143, 23.98], [2.316, 7.303, 16.098], [9.26, 2.846, 20.153], [5.517, 4.189, 24.354], [9.017, 4.19, 24.355], [2.181, 1.948, 16.794], [7.271, 1.421, 22.593], [5.572, 4.976, 20.587], [9.023, 6.998, 24.405], [5.521, 0.308, 22.88], [9.212, 8.136, 20.461], [4.488, 9.124, 15.699], [3.77, 4.144, 22.395], [3.513, 4.215, 20.226], [7.512, 3.999, 20.335], [2.019, 0.308, 22.878], [3.704, 5.677, 18.949], [5.52, 5.558, 22.881], [5.52, 9.438, 24.353], [9.019, 0.309, 22.88], [7.27, 4.143, 22.397], [1.989, 8.181, 20.312], [3.611, 9.268, 20.184], [2.019, 9.439, 24.351], [9.065, 5.4, 20.758], [6.825, 2.296, 19.475], [3.771, 9.393, 22.396], [10.771, 2.894, 23.981], [8.989, 6.71, 18.969], [2.02, 5.559, 22.881], [2.019, 6.998, 24.405], [8.769, 6.425, 16.827], [7.197, 6.146, 15.555], [10.563, 8.211, 18.41], [4.912, 2.762, 15.712], [4.256, 9.883, 13.016], [10.864, 3.843, 15.994], [5.093, 5.494, 14.936], [0.296, 10.058, 14.194], [7.931, 6.966, 13.902], [3.648, 7.426, 14.408], [0.3, 4.438, 11.868], [10.704, 0.602, 18.89], [1.571, 3.592, 18.411], [10.135, 5.076, 18.522], [9.144, 4.292, 16.893], [2.166, 0.21, 20.68], [5.902, 0.477, 11.329], [1.631, 8.62, 17.311], [7.794, 4.307, 15.432], [2.682, 10.509, 11.77], [4.8, 8.294, 18.77], [6.035, 7.137, 16.822], [3.615, 0.782, 15.358], [2.756, 10.011, 18.29]]}, "run_times": ["melt and quench of 2 cells with the learned potential PET-MAD, 64 runs (167 atoms): 2,199 to 6,487 s each on 4 vCPUs (AMD EPYC, Intel Xeon).", "r²SCAN relaxation, 127 runs (167 atoms): 126 to 1,233 s each on 16 vCPUs (AMD EPYC, Intel Xeon).", "HSE06 single point, 4 runs (167 atoms): 661 to 1,401 s each on 16 vCPUs (AMD EPYC, Intel Xeon)."]}